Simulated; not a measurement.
{"formula": "Y2Co5Ge4", "space_group": "Fmmm", "property": "plasma frequency and Fermi velocity", "method": {"name": "r²SCAN", "program": "The DFT code and BoltzTraP2 26.3.1", "known_error": "In our tests on 28 metals, its plasma frequencies missed the measured ones by 13% in the median and were mostly too high, most of all in the magnets Fe and FeSn, at 1.7 and 2.6 times the measured."}, "notes": ["BoltzTraP2 interpolated the bands from 1379 irreducible k-points. The sums over the Fermi surface are at 300 K, without spin–orbit coupling. The plasma frequency is Drude's, unscreened. All electrons are taken to have one mean free path λ, which isn't calculated. Correlations that make electrons heavier are left out.", "These are the figures of the magnetic order that is given, and can change much with that order.", "The remaining notes are on the crystal's structure and ground state.", "r²SCAN puts the magnetic metals Cr, Fe and Co too low in energy beside many of their compounds, so one that has been made can seem unstable, most of all where that element is among its competing phases.", "r²SCAN can give a metal moments that are too large, or that the real one lacks, and can choose the wrong order."], "caution": "The crystal's structure or ground state is in some doubt; see the notes after the results.", "values": {"plasma_frequency_eV": 2.28, "rms_fermi_velocity_1e5_m_per_s": 2.79, "resistivity_times_mean_free_path_1e-16_ohm_m2": 28.2, "lowest_plasma_frequency_eV": 1.94, "highest_plasma_frequency_eV": 2.64, "resistivity_times_mean_free_path_along_best_axis_1e-16_ohm_m2": 24.7, "resistivity_times_mean_free_path_along_worst_axis_1e-16_ohm_m2": 34.6}, "structure": {"cell": {"a": 5.469, "b": 9.454, "c": 13.368}, "sites": [["Y", "8i", 0, 0, 0.3654], ["Co", "4a", 0, 0, 0], ["Co", "8e", 0.25, 0.25, 0], ["Co", "8f", 0.25, 0.25, 0.25], ["Ge", "16m", 0, 0.1472, 0.1349]], "relaxed_in": "r²SCAN", "starting_structure": "a calculated one from the Alexandria database"}, "ground_state": {"method": "r²SCAN", "program": "dft", "energy_above_hull_meV_per_atom": 139, "magnetic_order": "antiferromagnetic", "kind_of_order_is_decided_in_this_method": false}, "notes_on_the_results": {"notes": ["The plasma frequency is 2.64 eV along c, 2.20 along b and 1.94 along a, with a root mean square of 2.28. On their own k-mesh, these sums have 0.40 states per eV and atom at the Fermi level.", "The resistivity times λ is 24.7 × 10⁻¹⁶ Ω m² along c, 27.1 along b and 34.6 along a, with a harmonic mean of 28.2.", "The remaining notes are on the crystal's structure and ground state.", "The magnetic order is undecided, since the lowest states are too close to rank with confidence."]}, "run_times": {"this_property": ["r²SCAN single point with band energies, 11 runs (22 atoms, 300 k-points, spin-polarised): from 93 s (bands at 82 k-points) to 6.8 min (bands at 345 k-points) on 16 vCPUs (Intel Xeon), summing to 42 min.", "BoltzTraP2, band interpolation and Boltzmann transport, 4 runs (22 atoms, 22 bands): from 4 s (82 irreducible k-points) to 11 s (1,379 irreducible k-points) on 4 vCPUs (Intel Xeon), summing to 24 s.", "Together these used 11 vCPU-hours."]}}